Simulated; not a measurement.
{"formula": "TmMoO4Cl", "space_group": "C2/m", "property": "Seebeck coefficient against doping and temperature", "of": {"carriers": "electrons"}, "method": {"name": "Boltzmann equation at a constant relaxation time, on HSE06's bands without spin–orbit coupling, as our own script fitted them to its levels and r²SCAN's", "program": "Our DFT code and BoltzTraP2 26.3.1", "known_error": "In our only tests with gaps over 1 eV in r²SCAN, on three oxides and TiCoSb, whose gaps reach 2.2 eV, it fell short of all 14 measured coefficients, typically by a third. Those tests were with spin–orbit coupling."}, "notes": ["BoltzTraP2 interpolated the bands from 513 k-points that symmetry leaves distinct, and misses further points near the edges by about 1 meV.", "Each mass is that of one parabolic band with as many electrons and the same conductivity or Seebeck coefficient.", "The values without an axis are for grains of all orientations side by side. In so low a symmetry the axes are the conductivity's principal ones, which are found anew at each doping and temperature.", "While one sign of carrier conducts, the coefficient depends on how the relaxation time changes with energy, and not on its length. The second set of values has scattering in proportion to the density of states, which in doped crystals missed measurements by more, nearly always falling short, and sometimes had the wrong sign.", "The highest power factor is sought among the dopings of 10¹⁷ to 10²¹ per cm³ that give the coefficient the carriers' own sign, and leave the Fermi level within 0.5 eV of the gap.", "Doping only moves the Fermi level in the static crystal's bands, which is crude at 10²¹ per cm³. Phonon drag and polarons are left out, and whether the crystal can be so doped or so heated isn't calculated.", "The remaining notes are on the crystal's structure and ground state.", "Tm is calculated as trivalent, with its 4f electrons held in the core, so their moment and levels are left out. Its PAW file is pslibrary's, regenerated with an added f projector that was set by agreement with VASP.", "Tm's empty 4f level may really lie below the conduction band, and narrow the gap.", "The gap in r²SCAN is usually too narrow, unless a real 4f level lies inside it."], "caution": "Some of these results are doubtful; see the notes after them.", "values": {"net_doping_per_cm3": [1e+18, 1e+19, 1e+20, 1e+21], "seebeck_coefficient_microvolt_per_K": {"300 K": [-537, -340, -158, -41], "600 K": [-627, -429, -237, -80], "900 K": [-682, -484, -289, -117]}, "seebeck_coefficient_with_scattering_by_density_of_states_microvolt_per_K": {"300 K": [-485, -290, -115, -5], "600 K": [-572, -374, -183, -20], "900 K": [-621, -423, -227, -47]}, "seebeck_coefficient_by_axis_microvolt_per_K": {"best conducting": {"300 K": [-536, -339, -156, -44], "600 K": [-628, -430, -238, -88], "900 K": [-687, -489, -295, -127]}, "second": {"300 K": [-536, -340, -156, -31], "600 K": [-622, -424, -230, -62], "900 K": [-670, -472, -276, -99]}, "third": {"300 K": [-541, -344, -161, -47], "600 K": [-634, -436, -244, -86], "900 K": [-690, -491, -296, -121]}}, "conductivity_over_relaxation_time_1e18_per_ohm_m_s": {"300 K": [0.02, 0.2, 1.9, 15], "600 K": [0.018, 0.18, 1.7, 13], "900 K": [0.015, 0.15, 1.4, 11]}, "conductivity_over_relaxation_time_by_axis_1e18_per_ohm_m_s": {"best conducting": {"300 K": [0.025, 0.24, 2.4, 19], "600 K": [0.022, 0.22, 2.1, 17], "900 K": [0.019, 0.19, 1.8, 14]}, "second": {"300 K": [0.02, 0.2, 2.0, 15], "600 K": [0.018, 0.18, 1.8, 12], "900 K": [0.014, 0.14, 1.4, 9.8]}, "third": {"300 K": [0.014, 0.14, 1.4, 12], "600 K": [0.013, 0.13, 1.3, 11], "900 K": [0.012, 0.12, 1.1, 9.1]}}, "fermi_level_above_the_conduction_band_bottom_eV": {"300 K": [-0.1, -0.04, 0.04, 0.23], "600 K": [-0.25, -0.13, 0.0, 0.2], "900 K": [-0.44, -0.25, -0.07, 0.17]}, "conductivity_mass_in_electron_masses": {"300 K": [1.4, 1.4, 1.5, 1.9], "600 K": [1.6, 1.6, 1.6, 2.1], "900 K": [1.9, 1.9, 2.0, 2.5]}, "seebeck_mass_in_electron_masses": {"300 K": [1.4, 1.4, 1.4, 1.4], "600 K": [1.4, 1.4, 1.4, 1.4], "900 K": [1.4, 1.4, 1.4, 1.5]}, "highest_power_factor_over_relaxation_time_1e10_W_per_m_K2_s": {"300 K": 4.8, "600 K": 12, "900 K": 17}, "doping_at_that_power_factor_per_cm3": {"300 K": 1e+20, "600 K": 3e+20, "900 K": 5e+20}, "seebeck_coefficient_at_that_power_factor_microvolt_per_K": {"300 K": -136, "600 K": -155, "900 K": -166}, "gap_of_these_bands_eV": 3.74}, "structure": {"cell": {"a": 10.124, "b": 7.128, "c": 6.766, "beta": 107.53}, "sites": [["Tm", "4i", 0.2229, 0, 0.1105], ["Mo", "4i", 0.3626, 0, 0.7314], ["O", "4i", 0.2958, 0, 0.4626], ["O", "4i", 0.456, 0, 0.1973], ["O", "8j", 0.2013, 0.3081, 0.1541], ["Cl", "4i", 0.0091, 0, 0.7648]], "relaxed_in": "r²SCAN", "starting_structure": "a calculated one from the Materials Project"}, "ground_state": {"method": "r²SCAN", "program": "our DFT code", "energy_above_hull_meV_per_atom": 0, "magnetic_order_without_4f_moments": "none"}, "notes_on_the_results": {"notes": ["The bands are r²SCAN's, corrected by a fit to HSE06's own levels at 58 k-points. Near the edges the fit misses a point that is left out of it by about 1 meV, on average.", "The bands have a gap of 3.74 eV, against a gap of 2.89 eV in r²SCAN. The 4f electrons of Tm are held in the core. That leaves out their moments, which would scatter the carriers, and their levels, which may lie in the gap and trap them.", "Within 0.3 eV of their bottom, the conduction bands have minima at the zone-boundary point k = (0, 0, 0.5) (one valley). Here k is in the reciprocal axes of the conventional cell. Valleys with a barrier of under 15 meV between them count as one.", "These bands leave out spin–orbit coupling, which our DFT code can't give with the PAW files that we made to hold 4f in the core. It would change the coefficient wherever it splits or moves a band's edge. In VASP's r²SCAN, the bands have a gap of 2.88 eV with it, and a gap of 2.89 eV without."]}, "run_times": {"this_property": ["Our DFT code, r²SCAN single point with band energies, 4 runs (14 atoms, 48 k-points): from 10 s (bands at 55 k-points) to 32 s (bands at 130 k-points) on 16 vCPUs (Intel Xeon), summing to 75 s.", "Our DFT code, r²SCAN single point with band energies, 3 runs (14 atoms, 48 k-points): from 8 s (bands at 10 k-points) to 23 s (bands at 33 k-points) on 4 vCPUs (Intel Xeon), summing to 45 s.", "Gaussian-process model of a hybrid's correction to the bands, 3 runs: 2 to 3 s each on 4 vCPUs (AMD EPYC), summing to 8 s.", "Our DFT code, HSE06 single point with band energies, 2 runs (14 atoms, 3×3×3 k-mesh, light settings): 3.0 min (bands at 20 k-points) and 3.8 min (bands at 28 k-points) on 16 vCPUs (Intel Xeon).", "BoltzTraP2, band interpolation and Boltzmann transport (14 atoms, 9 bands, 513 irreducible k-points): 5 s on 4 vCPUs (AMD EPYC).", "BoltzTraP2, band interpolation and search for valleys (14 atoms, 9 bands, 513 irreducible k-points): 3 s on 4 vCPUs (AMD EPYC).", "Together these used 2.2 vCPU-hours."]}}